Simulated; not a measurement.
{"formula": "SrCuTeF", "space_group": "P4/nmm", "property": "point defect", "of": {"defect": "Tb on Sr's site"}, "method": {"name": "r²SCAN supercell at one k-point, searched from several starting structures in PBEsol, corrected for its size, and set against HSE06's band edges, with the 4f electrons of Tb held in the core, as many as Tb³⁺ has", "program": "VASP 6.6.1, with our DFT code for the band edges and the permittivity, and pydefect 0.10.1 for the correction", "known_error": "This sort of defect wasn't checked systematically, but donors' levels deeper than 0.1 eV were 0.4 eV from measured ones on average, and anion vacancies' 0.6 eV; any level at which the 4f shell of Tb gains or loses an electron is missing, and so is any charge that needs one; formation energies were 0.5 eV off for Schottky and Frenkel pairs, nearly all in halides, and a like calculation of neutral oxygen vacancies was 0.8 eV off."}, "notes": ["Charges from +1 to −1 were calculated, in a supercell of 48 atoms whose images lie 9.5 Å apart. There, at one mean-value k-point, away from Γ, VASP relaxed ten defect structures with PBEsol, and then, with r²SCAN, the best at each charge that the defect held. A relaxation stops, often at its first step in the second functional, once it is predicted to gain under 4 meV more in the first or 8 meV in the second, and that gain is counted. One that runs out of steps may have up to 50 meV left. The size correction (after Kumagai and Oba) uses a static permittivity of 12.1 to 13.1 by axis.", "The 4f electrons of Tb are held in the core, so any band edge, level or trapping that they would bring is left out.", "F₂ is taken as no richer than at 1000 K and 1 bar, and all else is at 0 K.", "The remaining notes are on the crystal's structure and ground state.", "r²SCAN puts Cu's and Ag's filled d levels too high, so such a compound's gap is typically 0.6 to 1.1 eV too narrow, and can close.", "With spin–orbit coupling a gap in r²SCAN is usually too narrow, so it needn't be nearer the real one than the gap without."], "caution": "Some of these results are doubtful; see the notes after them.", "structure": {"origin_choice": 2, "cell": {"a": 4.24, "c": 9.206}, "sites": [["Sr", "2c", 0.25, 0.25, 0.3542], ["Cu", "2a", 0.75, 0.25, 0], ["Te", "2c", 0.25, 0.25, 0.8262], ["F", "2b", 0.75, 0.25, 0.5]], "relaxed_in": "r²SCAN", "starting_structure": "a calculated one from the Materials Project"}, "values": {"host_band_gap_eV": 2.54, "stable_charges": [1, 0, -1], "transition_levels": [{"charges": "+1/0", "above_valence_band_eV": 1.62, "below_conduction_band_eV": 0.92}, {"charges": "0/-1", "above_valence_band_eV": 1.99, "below_conduction_band_eV": 0.56}], "formation_energy_with_fermi_level_at_valence_band_top_eV": {"+1": 0.91, "0": 2.53, "-1": 4.52}, "formation_energy_with_fermi_level_in_mid_gap_eV": 2.18, "growth_for_these_energies": {"favours_the_defect": "most", "chemical_potentials_from_elements_at_0_K_eV": {"Tb": -4.99, "Sr": -3.86}, "in_equilibrium_with": ["the phases into which the crystal would decompose, in its place", "elemental Cu", "solid Cu₇Te₄ from OQMD", "solid SrF₂ from the Materials Project", "solid SrTe from the Materials Project", "solid Sr₄Tb₃F₁₇ (structure by analogy)"]}, "unpaired_electrons_outside_4f_shells": {"+1": 0, "0": 1, "-1": 0}, "capture_of_a_carrier": {"charge_before": 0, "captures": "hole", "zero_phonon_line_eV": 1.62, "relaxation_energy_eV": 0.58, "mean_phonon_energy_meV": 15, "huang_rhys_factor": null, "classical_barrier_to_nonradiative_capture_eV": 0.48, "emission_peak_if_radiative_eV": 1.05, "emission_width_at_300_K_eV": 0.41}}, "ground_state": {"method": "r²SCAN", "program": "our DFT code", "energy_above_hull_meV_per_atom": 11, "magnetic_order": "none"}, "notes_on_the_results": {"notes": ["Aligned by the mean electrostatic potential, HSE06's valence-band top lies 0.51 eV below r²SCAN's, and its conduction-band bottom 0.20 eV above r²SCAN's, whose gap is 1.84 eV with the supercell's settings. These values leave out spin–orbit coupling, which narrows the ground state's gap by 0.15 eV. Unless it is said below, a deep level stays put while those edges move, so its depth changes by that edge's shift.", "At a charge of +1, it has 4 F at 2.29 Å and 4 Te at 3.34 to 3.38 Å, where Sr had 4 F at 2.51 Å and 4 Te at 3.43 Å. At a charge of 0, with one unpaired electron and 37% of the atoms' spin on one Tb, it has 4 F at 2.29 Å and 4 Te at 3.51 to 3.59 Å, where Sr had 4 F at 2.51 Å and 4 Te at 3.43 Å, and 2 Cu atoms have moved 1.1 to 1.2 Å towards the defect's site. At a charge of −1, it has 4 F at 2.28 Å and 1 Te at 3.61 Å, where Sr had 4 F at 2.51 Å and 4 Te at 3.43 Å (of which 3 Te are now 3.74 Å away), and 2 Cu atoms have moved 1.4 Å towards the defect's site.", "The competing phases have Tb only as trivalent, so a real phase with another valence could raise the defect's least cost. These energies put the crystal 11 meV per atom above its competing phases of other formulas, which is within the functional's error, so it is taken as level with them, which narrows the chemical potentials' range or fixes them.", "At a charge of 0 the defect can capture a hole from the valence-band top, which frees 1.62 eV. The atoms then move, by 14.6 amu^½ Å in mass-weighted distance, and give 0.58 eV to phonons, so the emission peaks at 1.05 eV. Of that relaxation, 0.15 eV is the correction for the cell's size, mostly for the ions' polarisation beyond it. The motion and its forces are only those within the cell. By the forces that set off that motion, the phonons' mean energy is 15 meV, and so the Huang–Rhys factor is 39. That makes the band 0.22 eV wide at half its height in the cold, and 0.41 eV at 300 K. The two states' parabolas cross 0.48 eV up, which is the classical barrier to capture without light. Any error in HSE06's gap passes into these energies. Stiff modes rule the phonons' mean energy, and far softer ones the atoms' motion, so that Huang–Rhys factor can't be trusted. This isn't the light of a transition within Tb's own d or f shells, which wasn't calculated. In our tests in GaN, this method's emission peaks were 0.15 to 0.9 eV too low.", "Only the nearest neighbours are listed, so longer bonds may be left out. HSE06 often makes so wide a gap too narrow, by a few tenths of an eV or, in the widest, by over 2 eV, so levels may lie further from one edge or both than is given, and one just inside the true gap may be missed. The edges' error also passes into the formation energies of charged states, and of those with a shallow or localised carrier."]}, "run_times": {"this_property": ["Our DFT code, r²SCAN single point (8 atoms, 64 k-points): 6 s on 4 vCPUs (AMD EPYC).", "Our DFT code, HSE06 single point (8 atoms, 64 k-points): 17 s on 16 vCPUs (AMD EPYC).", "Our DFT code, r²SCAN single point with band energies (8 atoms, 128 k-points, bands at 4 k-points): 9 s on 4 vCPUs (AMD EPYC).", "Our DFT code, r²SCAN DFPT Γ-point phonons, permittivity and Born charges with their ground state (8 atoms, 100 k-points, further k-points of its own for the field's response): 28 s on 16 vCPUs (AMD EPYC).", "pydefect, finite-size charge corrections, 11 runs: 2 to 4 s each on 4 vCPUs (AMD EPYC), summing to 30 s.", "Its runs, timed or not, include those on the perfect crystal, and any on an element, but not those behind its hull of competing phases."]}}